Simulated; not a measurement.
{"material": "amorphous As₄₆Te₅₄", "family": "infrared chalcogenide glasses", "design": {"base": "Te", "second": "As", "second_percent": 46, "third": null, "third_percent": 0, "fourth": null, "fourth_percent": 0}, "nominal_atomic_percent": {"As": 46.0, "Te": 54.0}, "method": "One cell of this glass, which learned potentials quenched from the melt and DFT then relaxed. One cell's values scatter about the glass's. The melts were cooled under a load, which was chosen to bring six trial glasses near their measured densities. So fast a quench leaves more disorder than a real glass has, and the composition may really crystallise or unmix. VASP then calculated the cells in r²SCAN+rVV10 at one k-point, without spin. A cell counts as relaxed if no force is over 0.15 eV/Å. A learned potential proposes how the ions follow a strain or a field, and directions in which it slides are pinned. That can leave one cell's modulus a fifth too high. The moduli are Voigt's averages, an upper bound. Neighbours are counted within 0.4 Å of the sum of their covalent radii but not across four-membered rings, and their means are over the atoms. The mean bond length averages each kind of bond's median. The formation energy is from the elements' crystals and molecules, whose runs had their own cutoff and k-meshes, with no correction. The electrons' responses are plain r²SCAN's. The spectrum is of independent electrons on a finer mesh, with the empty bands raised by HSE06's shift. Tauc's line is fitted where α is 100,000 to 400,000 per cm. The index is at 1550 nm, from that spectrum alone. The index leaves out the defects' absorption, below the Tauc gap or under 0.25 eV in r²SCAN. A nearly gapless cell's index can be a fifth from the others'.", "check_against_measurements": {"summary": "Against measurements on chalcogenide films and glasses, this method's mean error, and its root-mean-square error in a change, were: density 3% low and 4% (32 cases, and 1 with no value); Young's modulus 14% low and 20% (32 cases); index 7% high and 11% (18 cases); dielectric constant κ 4% high and 24% (8 cases, and 2 with no value); Tauc gap 22% low and 29% (27 cases). Over amorphous materials of all sorts, they were 1% high and 2% for 50 bond lengths, and 1% high and 13% for 53 coordination numbers. Between like materials the Tauc gap did no better than predicting no change. There were too few cases to judge dielectric constant κ. No formation energy or thermal conductivity was compared.", "properties": {"density": {"bar": "met", "least_change_taken_as_resolved": "10%"}, "Young's modulus": {"bar": "missed, with an error in a change of 20%, against a bar of 13% and 44% for predicting no change", "least_change_taken_as_resolved": "22%"}, "refractive index": {"bar": "missed, with an error in a change of 11%, against a bar of 3.5% and 22% for predicting no change", "least_change_taken_as_resolved": "13%"}, "mean bond length": {"bar": "missed, with an error in a change of 2.7% among films, against a bar of 2% and 22% for predicting no change", "least_change_taken_as_resolved": "4%"}, "mean coordination number": {"bar": "missed, with an error in a change of 13% (15% among films), against a bar of 10% and 69% for predicting no change", "least_change_taken_as_resolved": "17%"}}, "failed": {"Tauc gap, between like materials": "an error in a change of 29%, against a bar of 9% and 24% for predicting no change"}}, "atoms_in_the_cell": {"As": 46, "Te": 54}, "density_g_per_cm3": 5.335, "youngs_modulus_gpa": 18.522, "mean_coordination": 2.5, "mean_bond_length_angstrom": 2.636, "formation_energy_ev_per_atom": 0.111, "bulk_modulus_gpa": 14.746, "shear_modulus_gpa": 7.175, "failures": [], "structure_from_the_learned_potential": {"cubic_cell_side_angstrom": 14.551, "positions_angstrom": {"As": [[10.591, 4.58, 7.704], [0.455, 10.132, 10.927], [5.579, 9.535, 8.721], [2.762, 4.431, 8.691], [10.86, 3.232, 9.782], [5.859, 11.734, 12.843], [8.104, 14.324, 3.35], [5.349, 7.074, 8.173], [10.434, 0.001, 4.12], [7.52, 6.802, 6.968], [12.728, 5.01, 4.025], [5.765, 10.116, 6.31], [6.797, 13.462, 11.342], [10.637, 12.081, 2.378], [2.905, 9.918, 11.172], [7.756, 5.263, 1.275], [12.228, 6.949, 5.459], [4.636, 2.778, 8.552], [1.541, 8.219, 1.985], [5.217, 2.469, 1.9], [4.501, 6.0, 2.891], [2.089, 2.189, 1.875], [14.215, 10.161, 6.787], [9.701, 8.662, 12.419], [2.131, 4.363, 0.757], [12.275, 14.503, 10.899], [12.016, 1.279, 8.776], [12.33, 9.176, 1.992], [13.007, 12.826, 2.333], [11.058, 0.455, 0.017], [5.022, 0.838, 0.041], [9.853, 0.319, 7.99], [4.719, 3.552, 12.043], [3.253, 10.221, 8.755], [8.915, 9.053, 3.759], [10.904, 10.536, 0.479], [7.59, 5.427, 12.831], [12.455, 7.608, 9.258], [4.606, 4.586, 0.836], [0.042, 11.98, 9.301], [7.376, 12.687, 5.028], [9.902, 1.708, 5.924], [14.26, 10.678, 2.395], [7.669, 2.796, 1.478], [10.884, 10.513, 4.26], [12.774, 5.751, 7.595]], "Te": [[8.339, 2.075, 9.297], [7.216, 10.907, 3.062], [3.663, 9.668, 2.831], [0.533, 8.019, 9.326], [2.512, 1.331, 13.957], [4.716, 13.207, 1.505], [2.773, 5.124, 11.203], [5.262, 8.455, 0.115], [11.044, 2.666, 13.069], [12.246, 9.426, 12.127], [13.644, 7.092, 12.64], [2.628, 10.652, 5.238], [0.319, 14.064, 10.935], [3.75, 12.817, 8.366], [4.543, 7.825, 5.762], [9.138, 12.277, 11.908], [1.682, 13.209, 4.633], [7.876, 2.774, 13.373], [8.784, 9.693, 10.124], [10.738, 1.919, 2.184], [8.7, 13.956, 14.277], [0.777, 11.093, 0.043], [13.912, 2.73, 12.724], [2.585, 7.806, 14.146], [3.185, 1.354, 6.913], [0.015, 8.079, 5.162], [7.394, 1.644, 5.094], [6.61, 4.682, 10.466], [14.007, 2.229, 1.778], [10.309, 5.558, 1.673], [13.395, 7.044, 0.865], [13.361, 13.061, 14.221], [1.02, 2.438, 8.677], [10.146, 6.035, 12.434], [3.295, 12.211, 12.343], [7.005, 6.195, 3.561], [6.287, 9.195, 12.096], [13.396, 12.36, 5.578], [13.909, 1.23, 4.363], [11.772, 9.568, 7.672], [9.834, 12.234, 6.022], [9.221, 6.45, 8.959], [6.477, 12.96, 8.75], [5.97, 4.155, 6.531], [10.136, 4.511, 4.267], [4.397, 14.153, 4.063], [1.385, 5.653, 2.986], [4.175, 1.27, 10.936], [3.691, 4.406, 4.872], [13.938, 3.577, 5.905], [8.849, 8.973, 0.916], [8.269, 9.33, 6.66], [11.945, 12.164, 9.725], [13.741, 4.162, 10.306]]}}, "structure_relaxed_by_dft": {"cubic_cell_side_angstrom": 14.763, "positions_angstrom": {"As": [[11.032, 4.497, 8.042], [0.763, 10.318, 10.937], [6.012, 9.359, 8.762], [3.005, 4.802, 8.946], [11.355, 3.119, 10.105], [6.051, 11.787, 13.18], [7.688, 0.242, 4.048], [5.4, 6.926, 8.478], [10.161, 14.725, 4.258], [7.491, 6.139, 7.279], [12.626, 4.893, 4.299], [6.052, 9.633, 6.269], [7.197, 13.386, 11.647], [10.558, 12.369, 2.206], [3.231, 10.041, 11.208], [7.538, 5.66, 1.498], [12.434, 6.933, 5.731], [4.986, 3.269, 8.835], [1.518, 8.644, 1.592], [5.155, 2.672, 1.755], [3.959, 6.04, 2.874], [1.916, 2.436, 1.688], [14.456, 10.173, 6.694], [10.385, 8.63, 12.582], [1.972, 4.498, 0.362], [12.88, 14.68, 11.165], [12.612, 1.227, 9.053], [12.429, 9.365, 1.971], [12.968, 12.993, 2.421], [11.062, 0.617, 0.288], [4.929, 0.995, 14.694], [10.481, 0.072, 8.426], [5.037, 4.059, 12.392], [3.732, 10.35, 8.785], [8.389, 9.475, 3.208], [11.093, 10.745, 0.426], [8.308, 5.651, 13.116], [12.867, 7.756, 9.438], [4.439, 4.795, 0.731], [0.322, 12.18, 9.317], [6.965, 12.808, 4.977], [10.249, 1.449, 6.323], [14.368, 10.909, 2.276], [7.62, 3.177, 1.506], [10.49, 10.633, 3.991], [13.17, 5.788, 7.822]], "Te": [[8.968, 1.839, 9.651], [6.926, 11.591, 2.641], [3.689, 9.781, 2.655], [0.708, 8.146, 9.417], [2.467, 1.645, 13.929], [4.275, 13.688, 1.397], [3.027, 5.518, 11.439], [5.444, 8.232, 14.625], [11.256, 2.89, 13.695], [12.795, 9.639, 12.186], [14.296, 7.471, 13.15], [2.722, 10.776, 5.066], [0.709, 14.17, 11.046], [4.612, 12.808, 8.505], [4.364, 7.599, 6.106], [9.506, 12.459, 12.461], [1.616, 13.305, 4.607], [8.175, 3.014, 13.697], [9.41, 9.954, 10.55], [10.626, 1.96, 2.529], [8.665, 14.486, 14.521], [0.466, 11.434, 14.586], [14.106, 2.596, 13.107], [2.686, 8.018, 14.083], [3.777, 1.7, 7.12], [0.012, 8.011, 5.145], [7.651, 1.274, 6.515], [6.922, 5.247, 10.884], [14.055, 2.398, 1.867], [9.921, 6.169, 2.513], [12.574, 7.145, 0.537], [13.324, 13.471, 14.504], [1.144, 2.863, 8.983], [10.736, 6.007, 12.168], [3.525, 12.29, 12.474], [6.454, 5.95, 3.87], [6.443, 9.367, 12.279], [13.335, 12.172, 5.405], [14.056, 1.115, 4.326], [12.108, 9.655, 7.782], [9.337, 12.002, 5.92], [9.464, 6.36, 9.088], [7.263, 12.55, 9.12], [5.316, 3.44, 5.367], [10.02, 4.492, 4.783], [4.025, 14.754, 3.931], [0.981, 6.127, 2.383], [4.703, 1.87, 11.001], [2.78, 4.336, 4.48], [13.99, 3.437, 5.999], [8.968, 9.202, 0.62], [8.382, 8.416, 6.368], [12.478, 12.379, 9.844], [14.211, 4.174, 10.765]]}}, "run_times": ["melt and quench on a learned NEP in LAMMPS, and an anneal on PET-MAD-S 1.6, 6 runs (100 atoms): 926 to 1,060 s each on 4 vCPUs (AMD EPYC).", "r²SCAN+rVV10 relaxation in VASP, 6 runs (100 atoms): 1,094 to 2,381 s each on 16 vCPUs (AMD EPYC, Intel Xeon).", "r²SCAN response to a field in VASP, 2 runs (100 atoms): 1,701 to 9,329 s each on 16 vCPUs (AMD EPYC, Intel Xeon).", "r²SCAN+rVV10 force constants in VASP, 2 runs (100 atoms): 886 to 1,232 s each on 16 vCPUs (AMD EPYC).", "r²SCAN+rVV10 elastic constants in VASP, 6 runs (100 atoms): 831 to 1,535 s each on 16 vCPUs (AMD EPYC, Intel Xeon).", "HSE06 levels in VASP, 4 runs (100 atoms): 113 to 218 s each on 16 vCPUs (AMD EPYC, Intel Xeon).", "r²SCAN optical spectrum in VASP, 4 runs (100 atoms): 344 to 1,006 s each on 16 vCPUs (AMD EPYC, Intel Xeon).", "r²SCAN response to a field in VASP, with no result, 2 runs: 61 to 3,853 s each on 16 vCPUs (Intel Xeon)."]}